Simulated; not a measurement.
{"formula": "AgFe2S3", "space_group": "Cmce", "property": "infrared spectrum", "method": {"name": "r²SCAN, from the harmonic vibrations at Γ and the Born charges, with those charges from Berry phases, and with the electronic permittivity in HSE06", "program": "dft", "known_error": "In our tests of r²SCAN on 200 measured infrared and Raman lines of 41 crystals, half of the frequencies were within 1.6% and nine in ten within 7%, soft ones worst, but no intensity was compared with a measurement; none of those tests was on a magnet."}, "notes": ["In our tests HSE06's electronic permittivity was 5% below the measured one in MnO, and 7 to 25% below PBEsol+U's in four oxides.", "By symmetry, the optical modes are 10Ag + 8B1g + 8B2g + 10B3g, seen in Raman spectra alone; 9B1u + 9B2u + 7B3u, seen in infrared spectra alone; and 8Au, seen in neither.", "Only a few kinds of bond are examined in naming a mode's motion, so it may also stretch others.", "The lines are at their harmonic, transverse frequencies. Stability away from Γ wasn't calculated. Intensities are areas, averaged over directions and for a mole of the formula as it's written. A relative one has the largest as 100, and is null where symmetry forbids the line. Brackets give the direction of the field that is absorbed. Only the main shares of the kinetic energy are given.", "The remaining notes are on the crystal's structure and ground state.", "A real form can lie above another if it is made at high pressure or temperature. DFT can also misrank two forms, as r²SCAN puts rutile above anatase, and hcp Co above bcc.", "r²SCAN's large moments can open a gap in a chalcogenide or pnictide of Fe, Co or Ni that is really a metal, as FeSe is, though a real gap may also be over twice as wide.", "r²SCAN can choose the wrong magnetic order, or give one to a crystal that really has none."], "caution": "Some of these results are doubtful; see the notes after them.", "values": {"infrared_active_lines": 25, "strongest_line_cm-1": 346, "its_intensity_km_per_mol": 366, "total_intensity_km_per_mol": 1206, "highest_polar_longitudinal_frequency_cm-1": 411, "lines": [{"frequency_cm-1": 18, "symmetry": "B1u (∥ c)", "relative_intensity": 0, "raman_active": false, "kinetic_energy": "Ag 39%, Fe 34%, S 27%"}, {"frequency_cm-1": 26, "symmetry": "Au", "relative_intensity": null, "raman_active": false, "kinetic_energy": "Ag 43%, Fe 31%, S 26%"}, {"frequency_cm-1": 38, "symmetry": "B2u (∥ b)", "relative_intensity": 0, "raman_active": false, "kinetic_energy": "Ag 84%"}, {"frequency_cm-1": 43, "symmetry": "Ag", "relative_intensity": null, "raman_active": true, "kinetic_energy": "Ag 82%, S 17%"}, {"frequency_cm-1": 50, "symmetry": "B3g", "relative_intensity": null, "raman_active": true, "kinetic_energy": "Ag 87%"}, {"frequency_cm-1": 54, "symmetry": "Ag", "relative_intensity": null, "raman_active": true, "kinetic_energy": "Ag 85%"}, {"frequency_cm-1": 56, "symmetry": "B2g", "relative_intensity": null, "raman_active": true, "kinetic_energy": "Ag 86%"}, {"frequency_cm-1": 58, "symmetry": "B1g", "relative_intensity": null, "raman_active": true, "kinetic_energy": "Ag 84%"}, {"frequency_cm-1": 63, "symmetry": "B3g", "relative_intensity": null, "raman_active": true, "kinetic_energy": "Ag 75%, S 17%"}, {"frequency_cm-1": 73, "symmetry": "B1u (∥ c)", "relative_intensity": 2, "raman_active": false, "kinetic_energy": "Ag 47%, Fe 34%, S 19%"}, {"frequency_cm-1": 73, "symmetry": "B2u (∥ b)", "relative_intensity": 0, "raman_active": false, "kinetic_energy": "Fe 55%, S 37%"}, {"frequency_cm-1": 83, "symmetry": "B3u (∥ a)", "relative_intensity": 2, "raman_active": false, "kinetic_energy": "Ag 63%, Fe 24%"}, {"frequency_cm-1": 83, "symmetry": "B2u (∥ b)", "relative_intensity": 0, "raman_active": false, "kinetic_energy": "Ag 46%, Fe 35%, S 19%"}, {"frequency_cm-1": 83, "symmetry": "Au", "relative_intensity": null, "raman_active": false, "kinetic_energy": "Ag 54%, Fe 30%, S 17%"}, {"frequency_cm-1": 84, "symmetry": "B1g", "relative_intensity": null, "raman_active": true, "kinetic_energy": "Fe 58%, S 34%"}, {"frequency_cm-1": 85, "symmetry": "B2g", "relative_intensity": null, "raman_active": true, "kinetic_energy": "Fe 60%, S 33%"}, {"frequency_cm-1": 89, "symmetry": "B1u (∥ c)", "relative_intensity": 0, "raman_active": false, "kinetic_energy": "Ag 55%, Fe 24%, S 21%"}, {"frequency_cm-1": 108, "symmetry": "B3u (∥ a)", "relative_intensity": 0, "raman_active": false, "kinetic_energy": "Fe 55%, S 45%"}, {"frequency_cm-1": 111, "symmetry": "Au", "relative_intensity": null, "raman_active": false, "kinetic_energy": "Fe 57%, S 43%"}, {"frequency_cm-1": 123, "symmetry": "B3g", "relative_intensity": null, "raman_active": true, "kinetic_energy": "S 48%, Fe 42%"}, {"frequency_cm-1": 124, "symmetry": "B1g", "relative_intensity": null, "raman_active": true, "kinetic_energy": "Fe 66%, S 33%"}, {"frequency_cm-1": 125, "symmetry": "B2g", "relative_intensity": null, "raman_active": true, "kinetic_energy": "Fe 66%, S 33%"}, {"frequency_cm-1": 128, "symmetry": "Ag", "relative_intensity": null, "raman_active": true, "kinetic_energy": "S 47%, Fe 43%"}, {"frequency_cm-1": 140, "symmetry": "Ag", "relative_intensity": null, "raman_active": true, "kinetic_energy": "Fe 59%, S 39%"}, {"frequency_cm-1": 142, "symmetry": "B3g", "relative_intensity": null, "raman_active": true, "kinetic_energy": "Fe 60%, S 36%"}, {"frequency_cm-1": 158, "symmetry": "B2u (∥ b)", "relative_intensity": 0, "raman_active": false, "kinetic_energy": "S 47%, Fe 44%"}, {"frequency_cm-1": 165, "symmetry": "B1g", "relative_intensity": null, "raman_active": true, "kinetic_energy": "Fe 53%, S 40%"}, {"frequency_cm-1": 167, "symmetry": "B2g", "relative_intensity": null, "raman_active": true, "kinetic_energy": "Fe 54%, S 40%"}, {"frequency_cm-1": 169, "symmetry": "B1u (∥ c)", "relative_intensity": 1, "raman_active": false, "kinetic_energy": "Fe 46%, S 43%"}, {"frequency_cm-1": 176, "symmetry": "Ag", "relative_intensity": null, "raman_active": true, "kinetic_energy": "Fe 62%, S 35%"}, {"frequency_cm-1": 188, "symmetry": "B3g", "relative_intensity": null, "raman_active": true, "kinetic_energy": "Fe 60%, S 30%"}, {"frequency_cm-1": 190, "symmetry": "Au", "relative_intensity": null, "raman_active": false, "kinetic_energy": "Fe 61%, S 36%"}, {"frequency_cm-1": 192, "symmetry": "B3u (∥ a)", "relative_intensity": 0, "raman_active": false, "kinetic_energy": "Fe 64%, S 33%"}, {"frequency_cm-1": 197, "symmetry": "B1u (∥ c)", "relative_intensity": 6, "raman_active": false, "kinetic_energy": "S 91%"}, {"frequency_cm-1": 203, "symmetry": "B3g", "relative_intensity": null, "raman_active": true, "kinetic_energy": "S 82%"}, {"frequency_cm-1": 214, "symmetry": "B2u (∥ b)", "relative_intensity": 3, "raman_active": false, "kinetic_energy": "S 76%, Ag 18%"}, {"frequency_cm-1": 217, "symmetry": "Ag", "relative_intensity": null, "raman_active": true, "kinetic_energy": "S 78%, Ag 17%"}, {"frequency_cm-1": 227, "symmetry": "B2u (∥ b)", "relative_intensity": 0, "raman_active": false, "kinetic_energy": "S 83%, Fe 17%"}, {"frequency_cm-1": 227, "symmetry": "B1u (∥ c)", "relative_intensity": 0, "raman_active": false, "kinetic_energy": "S 72%, Fe 22%"}, {"frequency_cm-1": 235, "symmetry": "B1g", "relative_intensity": null, "raman_active": true, "kinetic_energy": "S 56%, Fe 44%", "motion": "stretches Fe–S"}, {"frequency_cm-1": 237, "symmetry": "B2g", "relative_intensity": null, "raman_active": true, "kinetic_energy": "S 57%, Fe 43%", "motion": "stretches Fe–S"}, {"frequency_cm-1": 257, "symmetry": "Ag", "relative_intensity": null, "raman_active": true, "kinetic_energy": "Fe 51%, S 49%", "motion": "stretches Fe–S"}, {"frequency_cm-1": 258, "symmetry": "B3u (∥ a)", "relative_intensity": 19, "raman_active": false, "kinetic_energy": "S 53%, Fe 47%", "motion": "stretches Fe–S"}, {"frequency_cm-1": 258, "symmetry": "B3g", "relative_intensity": null, "raman_active": true, "kinetic_energy": "Fe 52%, S 48%", "motion": "stretches Fe–S"}, {"frequency_cm-1": 259, "symmetry": "Au", "relative_intensity": null, "raman_active": false, "kinetic_energy": "S 54%, Fe 46%", "motion": "stretches Fe–S"}, {"frequency_cm-1": 306, "symmetry": "B3g", "relative_intensity": null, "raman_active": true, "kinetic_energy": "S 92%", "motion": "stretches Fe–S"}, {"frequency_cm-1": 310, "symmetry": "Ag", "relative_intensity": null, "raman_active": true, "kinetic_energy": "S 81%, Fe 18%", "motion": "stretches Fe–S"}, {"frequency_cm-1": 313, "symmetry": "B2u (∥ b)", "relative_intensity": 14, "raman_active": false, "kinetic_energy": "S 59%, Fe 40%", "motion": "stretches Fe–S"}, {"frequency_cm-1": 315, "symmetry": "B1u (∥ c)", "relative_intensity": 30, "raman_active": false, "kinetic_energy": "S 64%, Fe 34%", "motion": "stretches Fe–S"}, {"frequency_cm-1": 330, "symmetry": "B3u (∥ a)", "relative_intensity": 17, "raman_active": false, "kinetic_energy": "S 88%", "motion": "stretches Fe–S"}, {"frequency_cm-1": 333, "symmetry": "Au", "relative_intensity": null, "raman_active": false, "kinetic_energy": "S 92%", "motion": "stretches Fe–S"}, {"frequency_cm-1": 334, "symmetry": "B2g", "relative_intensity": null, "raman_active": true, "kinetic_energy": "S 92%", "motion": "stretches Fe–S"}, {"frequency_cm-1": 334, "symmetry": "Ag", "relative_intensity": null, "raman_active": true, "kinetic_energy": "S 73%, Fe 27%", "motion": "stretches Fe–S"}, {"frequency_cm-1": 337, "symmetry": "B1g", "relative_intensity": null, "raman_active": true, "kinetic_energy": "S 89%", "motion": "stretches Fe–S"}, {"frequency_cm-1": 344, "symmetry": "B3g", "relative_intensity": null, "raman_active": true, "kinetic_energy": "S 65%, Fe 34%", "motion": "stretches Fe–S"}, {"frequency_cm-1": 346, "symmetry": "B2g", "relative_intensity": null, "raman_active": true, "kinetic_energy": "S 69%, Fe 31%", "motion": "stretches Fe–S"}, {"frequency_cm-1": 346, "symmetry": "B3u (∥ a)", "relative_intensity": 100, "raman_active": false, "kinetic_energy": "S 67%, Fe 33%", "motion": "stretches Fe–S"}, {"frequency_cm-1": 347, "symmetry": "B1g", "relative_intensity": null, "raman_active": true, "kinetic_energy": "S 68%, Fe 32%", "motion": "stretches Fe–S"}, {"frequency_cm-1": 348, "symmetry": "B2u (∥ b)", "relative_intensity": 37, "raman_active": false, "kinetic_energy": "S 68%, Fe 32%", "motion": "stretches Fe–S"}, {"frequency_cm-1": 349, "symmetry": "B1u (∥ c)", "relative_intensity": 2, "raman_active": false, "kinetic_energy": "S 67%, Fe 32%", "motion": "stretches Fe–S"}, {"frequency_cm-1": 351, "symmetry": "Au", "relative_intensity": null, "raman_active": false, "kinetic_energy": "S 64%, Fe 36%", "motion": "stretches Fe–S"}, {"frequency_cm-1": 354, "symmetry": "B1u (∥ c)", "relative_intensity": 11, "raman_active": false, "kinetic_energy": "S 65%, Fe 35%", "motion": "stretches Fe–S"}, {"frequency_cm-1": 359, "symmetry": "B2u (∥ b)", "relative_intensity": 17, "raman_active": false, "kinetic_energy": "S 66%, Fe 34%", "motion": "stretches Fe–S"}, {"frequency_cm-1": 361, "symmetry": "Ag", "relative_intensity": null, "raman_active": true, "kinetic_energy": "S 71%, Fe 29%", "motion": "stretches Fe–S"}, {"frequency_cm-1": 362, "symmetry": "B3g", "relative_intensity": null, "raman_active": true, "kinetic_energy": "S 72%, Fe 28%", "motion": "stretches Fe–S"}, {"frequency_cm-1": 370, "symmetry": "B1g", "relative_intensity": null, "raman_active": true, "kinetic_energy": "S 70%, Fe 30%", "motion": "stretches Fe–S"}, {"frequency_cm-1": 370, "symmetry": "Au", "relative_intensity": null, "raman_active": false, "kinetic_energy": "S 68%, Fe 32%", "motion": "stretches Fe–S"}, {"frequency_cm-1": 372, "symmetry": "B2g", "relative_intensity": null, "raman_active": true, "kinetic_energy": "S 66%, Fe 33%", "motion": "stretches Fe–S"}, {"frequency_cm-1": 376, "symmetry": "B3u (∥ a)", "relative_intensity": 65, "raman_active": false, "kinetic_energy": "S 70%, Fe 30%", "motion": "stretches Fe–S"}]}, "structure": {"cell": {"a": 11.589, "b": 6.589, "c": 12.943}, "sites": [["Ag", "8f", 0, 0.1451, 0.1956], ["Fe", "16g", 0.1648, 0.1592, 0.4372], ["S", "8f", 0, 0.2082, 0.876], ["S", "16g", 0.1768, 0.172, 0.6144]], "relaxed_in": "r²SCAN", "starting_structure": "a measured one from the Crystallography Open Database"}, "ground_state": {"method": "r²SCAN", "program": "dft", "energy_above_hull_meV_per_atom": 6, "magnetic_order": "antiferromagnetic"}, "notes_on_the_results": {"notes": ["Those differ slightly, which adds to the error of any difference between the runs, and can by itself fail a check.", "The Born charges, as means over directions and each element's atoms, are 1.07 for Ag, 1.68 for Fe and −1.48 for S. A line's dipole needn't follow from the mean Born charges, since their principal values run from 0.85 to 2.84 for Fe and from −3.11 to −0.42 for S.", "The lowest vibration at Γ, at 18 cm⁻¹, is too near zero to tell whether the crystal would distort.", "The remaining notes are on the crystal's structure and ground state.", "The crystal lies 6 meV per atom above another structure of this formula, a measured one (COD 9013697) in space group P2_1/c."]}, "run_times": {"this_property": ["r²SCAN finite-difference Γ-point phonons with their ground state (24 atoms, 48 k-points, spin-polarised): 16 min on 16 vCPUs (AMD EPYC).", "r²SCAN single point with Berry-phase polarisation, 21 runs (24 atoms, 108 k-points, spin-polarised): 38 to 98 s each on 16 vCPUs (AMD EPYC), summing to 27 min.", "HSE06 single point (24 atoms, 16 k-points, spin-polarised): 1.8 min on 16 vCPUs (AMD EPYC).", "HSE06 DFPT permittivity and Born charges with their ground state (24 atoms, 16 k-points, further k-points of its own for the field's response, spin-polarised): 11 min on 32 vCPUs (AMD EPYC).", "r²SCAN finite-difference Γ-point phonons with their ground state (24 atoms, 240 k-points, spin-polarised): 2.0 h on 16 vCPUs (AMD EPYC).", "Together these used 50 vCPU-hours."]}}